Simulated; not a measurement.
{"formula": "SrSe", "space_group": "Fm-3m", "property": "the gap, split-off energies, and Rashba and valley splittings of an insulator", "method": {"name": "a study of the band edges with spin–orbit coupling, starting from the crystal as relaxed in r²SCAN+rVV10", "program": "dft", "settings": {"functional": "r2SCAN"}, "run_in": "r²SCAN with spin–orbit coupling", "as_run": ["The DFT code calculated the crystal again in r²SCAN with spin–orbit coupling, self-consistently and with no atom moved."], "in_general": "The DFT code finds the band edges self-consistently with spin–orbit coupling, on the ground state's structure. A Rashba or other linear coefficient is half the slope at which the spins' branches part, from where time reversal joins them. In r²SCAN, split-off energies lie typically 5% under the measurements in Carrier and Wei (arXiv:cond-mat/0403409). One giant Rashba splitting matches Sakano's photoemission (arXiv:1205.3005). The gaps are too narrow. The DFT code gives the levels and spins. Our own scripts take their differences and slopes, and take the crystal field out of a split-off energy by Hopfield's model."}, "notes": ["The DFT code calculated the crystal again in r²SCAN with spin–orbit coupling, self-consistently and with no atom moved.", "The crystal has an inversion, which with time reversal keeps every level twofold, so no band's spins are split."], "structure": {"cell": {"a": 6.242}, "sites": [["Sr", "4a", 0, 0, 0], ["Se", "4b", 0.5, 0.5, 0.5]], "relaxed_in": "r²SCAN+rVV10", "starting_structure": "a measured one from the Crystallography Open Database"}, "values": {"band_gap_with_spin–orbit_coupling_in_r²SCAN_in_eV": 2.51, "split-off_energy_of_the_valence_edge_in_r²SCAN_in_eV": 0.399, "spin_splitting_at_the_valence_edge_in_r²SCAN_in_meV": 0, "linear_coefficient_of_the_valence_edge's_spin_splitting_in_r²SCAN_in_eV_Å": 0, "share_of_Rashba's_pattern_in_the_valence_edge's_spins_in_r²SCAN_in_%": 0, "share_of_the_valence_edge's_spins_on_one_axis_in_r²SCAN_in_%": null, "overall_share_of_the_valence_edge's_spins_on_one_axis_in_r²SCAN_in_%": null, "split-off_energy_of_the_conduction_edge_in_r²SCAN_in_eV": null, "spin_splitting_at_the_conduction_edge_in_r²SCAN_in_meV": 0, "linear_coefficient_of_the_conduction_edge's_spin_splitting_in_r²SCAN_in_eV_Å": 0, "share_of_Rashba's_pattern_in_the_conduction_edge's_spins_in_r²SCAN_in_%": 0, "share_of_the_conduction_edge's_spins_on_one_axis_in_r²SCAN_in_%": null, "overall_share_of_the_conduction_edge's_spins_on_one_axis_in_r²SCAN_in_%": null, "valley_splitting_of_the_valence_edge_in_r²SCAN_in_meV": 0}, "notes_on_the_results": {"notes": ["Band gap with the coupling: 2.51 eV, indirect, from Γ to X, against 2.64 eV without it.", "Without the coupling, the valence edge at Γ is a threefold level. With it, the edge there is fourfold, counting spins, and a twofold level lies 399 meV lower, which is the split-off energy.", "Without the coupling, the conduction edge isn't a threefold level that lies clear of the other bands, so it gets no split-off energy."]}, "run_times": {"this_calculation": ["r²SCAN single point, 2 runs (2 atoms): 2 s (5×5×5 k-mesh) and 2 s (9×9×9 k-mesh) on 4 vCPUs (Intel Xeon).", "r²SCAN single point with band energies, 2 runs (2 atoms, 5×5×5 k-mesh): 1 s (bands at 46 k-points) and 1 s (bands at 6 k-points) on 4 vCPUs.", "r²SCAN+SOC single point with band energies (2 atoms, 5×5×5 k-mesh, with a search for the band edges over many further k-points): 6 s on 4 vCPUs (AMD EPYC).", "Together these used 48 vCPU-seconds."]}}